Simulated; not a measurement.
{"formula": "Ba2Zn3", "space_group": "Immm", "property": "plasma frequency and Fermi velocity", "method": {"name": "r²SCAN", "program": "The DFT code and BoltzTraP2 26.3.1", "known_error": "In our tests on 28 metals, its plasma frequencies missed the measured ones by 13% in the median and were mostly too high, most of all in the magnets Fe and FeSn, at 1.7 and 2.6 times the measured."}, "notes": ["BoltzTraP2 interpolated the bands from 560 irreducible k-points. The sums over the Fermi surface are at 300 K, without spin–orbit coupling. The plasma frequency is Drude's, unscreened. All electrons are taken to have one mean free path λ, which isn't calculated. Correlations that make electrons heavier are left out."], "structure": {"cell": {"a": 4.5, "b": 6.298, "c": 10.504}, "sites": [["Ba", "4i", 0, 0, 0.3243], ["Zn", "2b", 0, 0.5, 0.5], ["Zn", "4g", 0, 0.1996, 0]], "relaxed_in": "r²SCAN", "starting_structure": "a calculated one from the Alexandria database"}, "values": {"plasma_frequency_eV": 3.26, "rms_fermi_velocity_1e5_m_per_s": 4.69, "resistivity_times_mean_free_path_1e-16_ohm_m2": 23.2, "lowest_plasma_frequency_eV": 2.3, "highest_plasma_frequency_eV": 3.83, "resistivity_times_mean_free_path_along_best_axis_1e-16_ohm_m2": 18.4, "resistivity_times_mean_free_path_along_worst_axis_1e-16_ohm_m2": 37.3}, "ground_state": {"method": "r²SCAN", "program": "dft", "energy_above_hull_meV_per_atom": 0, "magnetic_order": "none"}, "notes_on_the_results": {"notes": ["The plasma frequency is 3.83 eV along a, 3.47 along b and 2.30 along c, with a root mean square of 3.26. On their own k-mesh, these sums have 0.55 states per eV and atom at the Fermi level.", "The resistivity times λ is 18.4 × 10⁻¹⁶ Ω m² along a, 20.8 along b and 37.3 along c, with a harmonic mean of 23.2."]}, "run_times": {"this_property": ["r²SCAN single point with band energies, 2 runs (5 atoms, 300 k-points): 13 s (bands at 102 k-points) and 16 s (bands at 249 k-points) on 4 vCPUs (AMD EPYC).", "r²SCAN single point with band energies, 3 runs (5 atoms, 300 k-points): from 8 s to 10 s (both of those: bands at 320 k-points) on 16 vCPUs (AMD EPYC), summing to 27 s.", "BoltzTraP2, band interpolation and Boltzmann transport, 3 runs (5 atoms, 5 bands): from 4 s (102 irreducible k-points) to 5 s (560 irreducible k-points) on 4 vCPUs (AMD EPYC), summing to 14 s.", "Together these used 10 vCPU-minutes."]}}